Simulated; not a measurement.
{"step": "NiCp(NO)* → Ni(NO)* + (Cp)*", "covered_by": "H*, 10 in the cell, or 10.7 a nm²", "abbreviations": {"Cp": "cyclopentadienyl, C5H5"}, "face": "NiAl(110)", "about": "Part of a network of reactions for the thermal atomic layer deposition of NiAl on itself. The slab was cut from the crystal at rev-vdW-DF2's lattice (a = 2.881 Å), and is 6.2 Å thick, with its lowest 50% of atoms held and Al and Ni outermost. In rev-vdW-DF2 it had the lowest surface energy of 8 endings of 5 low-index faces that aren't polar, each in its smallest cell, at chemical potentials midway between those of the film's equilibria with its two neighbouring solids. In rev-vdW-DF2's tests of this slab with Cl, CO and an adatom, a finer k-mesh than the energies' moved an energy of adsorption by up to 0.02 eV (1.2%), a wider cell (where the site was the same) by 0.01 eV (1.1%), and more held layers by 0.04 eV (2.9%), where the percentages are of those energies' mean size.", "method": "Plane-wave PAW DFT in our DFT code. rev-vdW-DF2 made the structures and vibrations, from starts that learned potentials proposed, and r²SCAN+rVV10, optB88-vdW and RPBE are single points on those structures. optB88-vdW is close kin to rev-vdW-DF2, so their agreement shows little. RPBE has no dispersion, so it binds large fragments too weakly, to the slab and to each other. A star marks what is adsorbed. Energies are electronic, with no zero-point energy unless they say so. PET-MAD ran with D3 dispersion. The slab is Al32Ni32, with its lowest 32 atoms held, in a cell of 0.94 nm² by 25 Å, with a dipole correction. Its k-mesh is 2×2 shifted for structures and 3×3 for energies, which are extrapolated from a Gaussian smearing of 0.2 eV. Each energy had a search for lower electronic states. rev-vdW-DF2's also tested for a magnet, and the other methods have spin only where it found one. In a bond or a structure the slab's atoms are marked (s) and the layer's (l), and z is from the slab's highest atom under the layer alone. Atoms count as bonded within 1.22 times the sum of their covalent radii plus 0.1 Å, and hollows of different stacking aren't told apart. Wavenumbers are with the slab held still, so by the reduced mass the stretch of a bond to one of its atoms is too low, by up to about half where that atom is much the lighter. The layer is held still too, so the stretch of a heavy atom's bond to one of its light atoms can be several times too low. The layer's copies are spectators, and whatever the equation names is added to them. Every structure has that same count, which stay whole on the slab but are arranged anew, and its energy is taken against the layer alone, as its own search arranged it, which needn't be the lowest way. What is added can squeeze the spectators into the rest of a small cell, which can cost more than on a wide face at this coverage. Only a metal atom that is added, bare or in a complex, may bond to spectators, and not if one of its ligands is their like. Any other bond to one counts as another species, and so as another step. Whether such a layer would form, or last at a process's temperature, isn't tested here. Each reactant and product is at its lowest found, in a cell of its own with the whole layer. But NiCp(NO)* was sought by landing the free molecule, so a lower form may lie behind a barrier. A path may pass through such a form, and the values still count from the given one.", "the_layer_alone_in_rev-vdW-DF2": {"copies_by_their_bonds": {"H to 1 Al and 2 Ni": 6, "H to 1 Al and 1 Ni": 4}}, "search": "The learned potential PET-MAD began 32 scans, tried tops in 128 further arrangements of the spectators, and refined the lowest. A further search put DFT's top on the clean face among the spectators. DFT tried only the lowest few paths, and a lower one may exist. Moves between sites, of the spectators too, are taken to be faster than the step.", "known_errors": ["Against 15 barriers of small molecules on Ru, Rh, Ir and NiAl, derived from measurements (three are those of functionals that match molecular beams, one of them RPBE), the mean absolute error was 0.41 eV (46% of the mean size) in rev-vdW-DF2, 0.50 (55%) in r²SCAN+rVV10, 0.35 (39%) in optB88-vdW and 0.16 (18%) in RPBE. On average rev-vdW-DF2 put the 7 from the gas 0.56 eV (77%) too low, the 5 splittings on the surface 0.29 eV (31%) too low and the 3 recombinations 0.28 eV (22%) too high. In rev-vdW-DF2, 29 differences between them of over 0.2 eV (0.87 on average) were 58% off, and 86% had the right sign. So rev-vdW-DF2 missed our pass mark (0.2 eV and 25%, with differences under 50% off and 85% right in sign). RPBE met it. Trends between faces are barely tested. No measured case had a halogen, a precursor or a large ligand, or was on Mo or a silicide.", "In all 26 whole reactions that were checked against tabulated enthalpies (of metal halides, carbonyls and RuO₄), all four methods put the way from the gaseous precursor to the film too far uphill, by a mean 1.6 to 1.9 eV a molecule (47% to 57% of the mean size). Their spread doesn't show this error, and how it's shared among the steps is unknown.", "That check is of clean faces. Among spectators only two values were checked, water's binding among O on Ru and CO's barrier to burning among O on Rh (with 0.44 of a layer, against the measured 0.5), and the mean absolute error was 0.18 eV (20% of the mean size) in rev-vdW-DF2, 0.33 (37%) in r²SCAN+rVV10, 0.18 (21%) in optB88-vdW and 0.27 (30%) in RPBE. These are too few for a pass.", "A lower arrangement may exist. A fragment that is no step's reactant has seldom had such a start.", "Of 161 random states and tops on covered faces, a search twice as long from another seed found one lower by over 0.1 eV for 29 (18%), by 1.12 eV at most, and only a higher one for 25. It found one for 1 of the 2 that had none.", "In 14 random cases with no spin in the narrower cells, VASP's r²SCAN+rVV10 gave the saddles' heights over their two ends within 0.008 eV of this program's on average (1.0% of their mean size), and 0.04 eV at worst."], "outcome": "The top is a saddle that was converged on DFT's forces, with a negative curvature along its mode. DFT relaxations from its two sides gave the structures before and after it. Those could stop at 0.05 eV/Å, so either may be a shelf and no true minimum.", "top_above_the_reactants_eV": {"covered": {"rev-vdW-DF2": 3.33, "r²SCAN+rVV10": 3.75, "optB88-vdW": 3.25, "RPBE": 3.47, "range": "0.50 eV, 14% of their mean size (0.50 eV without RPBE)"}, "clean": {"rev-vdW-DF2": 1.62, "r²SCAN+rVV10": 1.82, "optB88-vdW": 1.64, "RPBE": 1.98}}, "top_above_the_free_molecule_eV": {"covered": {"rev-vdW-DF2": 1.46, "r²SCAN+rVV10": 1.5, "optB88-vdW": 1.22, "RPBE": 3.23, "range": "2.01 eV, 109% of their mean size (0.28 eV without RPBE)", "signs": "agree"}, "clean": {"rev-vdW-DF2": -0.48, "r²SCAN+rVV10": -0.69, "optB88-vdW": -0.59, "RPBE": 1.4}}, "rise_of_the_top_from_the_clean_face_eV": {"rev-vdW-DF2": 1.94, "r²SCAN+rVV10": 2.19, "optB88-vdW": 1.81, "RPBE": 1.83, "range": "0.38 eV, 20% of their mean size (0.38 eV without RPBE)", "signs": "agree"}, "entrance": "PET-MAD pressed the molecule through the layer onto the slab and lifted it off in several ways, and DFT relaxed only the highest point of the lowest one or two, with the height of its centre held and springs that keep its bonds from stretching far, which can raise it. A point whose layer then moved by over 0.8 Å is passed over, so the easiest way in may be lower. It lay 3.2 Å from the slab, and at -0.18 eV against the free molecule in rev-vdW-DF2. So no clear barrier over the gas was seen, but the potential may hide one further in.", "rates": {"about": "By transition-state theory, at kT/h over the highest in free energy of the top and the two sides, with no tunnelling, diffusion or count of equivalent paths. Where two fragments meet, a constant is per site, and is to be multiplied by both coverages. The adsorbate's atoms vibrate harmonically on a rigid slab, with imaginary modes and those under 50 cm⁻¹ raised to that, which understates the entropy of what is loosely bound. They leave out the layer's own vibrations and the entropy of its arrangements. The products apart have no energy here, so no rise to them is counted.", "°C": [200, 300, 400], "forward": {"rev-vdW-DF2_zero_point_change_to_the_top_eV": -0.07, "rev-vdW-DF2_prefactor_over_the_top_at_300_°C_per_s": "6.5e+12", "log10_rate_constant_per_s": {"rev-vdW-DF2": [-22.0, -15.9, -11.6], "r²SCAN+rVV10": [-26.5, -19.6, -14.7], "optB88-vdW": [-21.1, -15.2, -11.0], "RPBE": [-23.5, -17.1, -12.6], "range": [5.4, 4.4, 3.7], "range_without_RPBE": [5.4, 4.4, 3.7]}}, "from_the_gas": {"about": "Of an ideal gas that is trapped at every collision, and then either leaves or takes this step, on 15 sites a nm². It assumes a free way to where the path begins, which may be a ready hole in the layer, so the real chance may be orders of magnitude lower.", "collisions_per_site_and_s_at_10_Pa": [6500.0, 5900.0, 5500.0], "log10_chance_per_collision_if_the_way_in_is_free": {"rev-vdW-DF2": [-20.3, -17.6, -15.6], "r²SCAN+rVV10": [-20.8, -17.9, -15.9], "optB88-vdW": [-17.7, -15.4, -13.8], "RPBE": [-39.2, -33.1, -28.8], "range": [21.5, 17.7, 15.0], "range_without_RPBE": [3.1, 2.5, 2.1]}}}, "in_rev-vdW-DF2": {"apart": {"NiCp(NO)*": "Ni to 2 Al and 2 Ni; N to 2 Al and 1 Ni; O to 1 Al"}, "along_the_path": {"before": {"eV_against_the_top_on_the_structures_mesh": -1.99, "parting_Ni1–C6_Å": 2.15, "bonded": "Ni to 1 Al and 2 Ni; N to 2 Al and 1 Ni; O to 1 Al"}, "top": {"eV_against_the_top_on_the_structures_mesh": 0.0, "parting_Ni1–C6_Å": 2.77, "bonded": "Ni to 1 Al and 2 Ni; C to 1 Al; N to 1 Ni; O to 1 Al"}, "after": {"eV_against_the_top_on_the_structures_mesh": -0.04, "parting_Ni1–C6_Å": 3.51, "bonded": "Ni to 2 Al and 2 Ni; C to 1 Al; N to 1 Al and 1 Ni; O to 1 Al"}}, "at_the_top": {"bonds_to_the_slab_Å": {"Ni1–Al(s)": [2.31], "Ni1–Ni(s)": [2.4, 2.53], "C10–Al(s)": [2.25], "N12–Ni(s)": [1.88], "O13–Al(s)": [1.87]}, "own_bonds_Å": {"C2–C4": 1.4, "C4–C6": 1.42, "C6–C8": 1.4, "C2–C10": 1.45, "C8–C10": 1.44, "Ni1–N12": 1.76, "N12–O13": 1.33}, "bader_charge_e": -1.73, "bader_charges_e": {"Ni1": -0.09, "C2": -0.1, "C4": -0.04, "C6": -0.09, "C8": -0.06, "C10": -0.4, "N12": -0.33, "O13": -0.79}, "work_function_eV": {"the_layer_alone": 4.58, "with_it": 4.57}, "wavenumbers_cm-1": "36 72 88 96 123 135 155 191 196 226 279 402 470 573 587 607 720 732 759 799 812 847 872 978 984 997 1030 1050 1103 1226 1305 1346 1392 1429 2983 3074 3107 3125 3158", "to_the_nearest_spectators_Å": ["H9–H(l) 2.23", "O13–H(l) 2.27", "H11–H(l) 2.36"], "structure_Å": "Ni1 0.00 0.00 1.71; C2 4.13 -1.88 2.72; H3 5.21 -1.74 2.72; C4 3.17 -0.91 3.01; H5 3.37 0.14 3.20; C6 1.89 -1.54 3.03; H7 0.96 -1.08 3.39; C8 2.05 -2.90 2.73; H9 1.27 -3.65 2.79; C10 3.45 -3.14 2.50; H11 3.91 -4.11 2.70; N12 -1.27 -1.23 1.68; O13 -0.95 -2.49 1.99; Al(s) 1.26 -0.88 -0.01; Ni(s) 0.15 1.45 -0.19; Ni(s) -1.50 -0.84 -0.14; Al(s) 3.91 -3.14 0.31; Al(s) -1.23 -3.39 0.37; H(l) 0.35 -4.30 0.86; H(l) -2.92 -3.37 1.27; H(l) 5.28 -4.31 0.79"}}, "doubts": ["Some of these results are doubtful; see the notes after them."], "notes_on_the_results": {"doubts": ["On a rigid slab the saddle has no imaginary mode, so its lowest one is left out of the rates."]}, "run_times": ["a search for a fragment's layers with the learned potential PET-MAD (86 atoms): 990 s on 16 vCPUs (AMD EPYC).", "anneals by molecular dynamics, and relaxations with a learned potential, and not DFT (74 atoms): 138 s on one shared H100.", "relaxations with a learned potential, and not DFT (74 atoms): 2 s on one shared H100.", "rev-vdW-DF2 relaxation of a slab in our DFT code, 5 runs (74 atoms): 25 to 63 s each on 16 vCPUs (AMD EPYC).", "rev-vdW-DF2 single point on a slab in our DFT code, with a search for lower electronic states, 4 runs (74 to 87 atoms): 16 to 230 s each on 16 vCPUs (AMD EPYC, Intel Xeon).", "a search for a fragment's poses with the learned potential PET-MAD (77 atoms): 997 s on 16 vCPUs (AMD EPYC).", "a search for a step's saddles with the learned potential PET-MAD, 3 runs (77 to 87 atoms): 1,458 to 2,819 s each on 16 vCPUs (AMD EPYC, Intel Xeon).", "a search for a fragment's poses among spectators with the learned potential PET-MAD (87 atoms): 816 s on 16 vCPUs (AMD EPYC).", "rev-vdW-DF2 search for a saddle and its ends in our DFT code, with the learned potential PET-MAD choosing the steps, 2 runs (87 atoms): 694 to 3,613 s each on 16 vCPUs (AMD EPYC, Intel Xeon).", "r²SCAN+rVV10 single point on a slab in our DFT code, with a search for lower electronic states, 2 runs (74 to 87 atoms): 84 to 340 s each on 16 vCPUs (AMD EPYC, Intel Xeon).", "optB88-vdW single point on a slab in our DFT code, with a search for lower electronic states, 2 runs (74 to 87 atoms): 37 to 90 s each on 16 vCPUs (AMD EPYC, Intel Xeon).", "RPBE single point on a slab in our DFT code, with a search for lower electronic states, 2 runs (74 to 87 atoms): 26 to 31 s each on 16 vCPUs (AMD EPYC, Intel Xeon).", "rev-vdW-DF2 relaxation of a held top in our DFT code, with the learned potential PET-MAD choosing the steps (87 atoms): 142 s on 16 vCPUs (Intel Xeon).", "rev-vdW-DF2 force constants of an adsorbate by finite differences in our DFT code, 3 runs (87 atoms): 228 to 352 s each on 16 vCPUs (AMD EPYC, Intel Xeon)."]}